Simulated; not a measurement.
{"series": "Loss of F from PFZ2 as a radical, in the gas", "what_changes": "the ligand Z, which stays", "about": "These values are gathered from the members' own records, and the series may have further members that aren't given here. A pair of members is compared in the methods that have both. The methods disagree on it if two put it in opposite orders, each by more than any stated margin, and it's otherwise too close to tell if one is within that margin. Signs are counted likewise. A percentage is null where the mean size is within the margin. Agreement between methods doesn't show that they're right.", "quantities": [{"quantity": "the reaction's enthalpy at 298 K, in kJ/mol", "methods_and_checks": ["Single points, in Gaussian bases, on PBE0-D3(BJ) structures, with shared vibrational and spin–orbit terms. CCSD(T) is in a triple-zeta basis, with MP2's correction to quadruple zeta. A member may never have been made. The check that follows covers only the members that are marked as within it. On 36 measured main-group bond enthalpies (nearly all to H, halogens or alkyls, and none of them to Ga or In), ωB97M-V is off by a mean of 10 kJ/mol (3.1%), and passes the marks that were set beforehand."], "members": [{"member": "PH2F (Z = H)", "note": "It's within the check.", "ωB97M-V": 467.7, "PBE0-D3(BJ)": 447.6, "r²SCAN-D4": 449.7, "ωB97M(2)": 462.4, "CCSD(T)": 457.3}, {"member": "PMe2F (Z = Me)", "note": "It's within the check.", "ωB97M-V": 505.7, "PBE0-D3(BJ)": 482.4, "r²SCAN-D4": 487.6, "ωB97M(2)": 500.7, "CCSD(T)": 495.5}, {"member": "PF3 (Z = F)", "note": "It's within the check.", "ωB97M-V": 549.6, "PBE0-D3(BJ)": 527.4, "r²SCAN-D4": 536.7, "ωB97M(2)": 545.8, "CCSD(T)": 546.3}, {"member": "PFCl2 (Z = Cl)", "note": "It's within the check.", "ωB97M-V": 491.3, "PBE0-D3(BJ)": 468.7, "r²SCAN-D4": 477.3, "ωB97M(2)": 486.7, "CCSD(T)": 481.9}], "agreement": {"margin": 4.0, "all methods": {"on_each_member's_sign": {"agree": 4, "disagree": 0}, "on_each_pair's_order": {"agree": 6, "disagree": 0}}, "PBE0-D3(BJ) against ωB97M-V": {"on_each_member's_sign": {"agree": 4, "disagree": 0}, "on_each_pair's_order": {"agree": 6, "disagree": 0}, "mean_difference": -22.1, "mean_absolute_difference_as_percent_of_the_mean_size": 4.4, "mean_absolute_difference_in_changes_between_members_as_percent_of_their_mean_size": 3.8}, "r²SCAN-D4 against ωB97M-V": {"on_each_member's_sign": {"agree": 4, "disagree": 0}, "on_each_pair's_order": {"agree": 6, "disagree": 0}, "mean_difference": -15.7, "mean_absolute_difference_as_percent_of_the_mean_size": 3.1, "mean_absolute_difference_in_changes_between_members_as_percent_of_their_mean_size": 7.5}, "ωB97M(2) against ωB97M-V": {"on_each_member's_sign": {"agree": 4, "disagree": 0}, "on_each_pair's_order": {"agree": 6, "disagree": 0}, "mean_difference": -4.68, "mean_absolute_difference_as_percent_of_the_mean_size": 0.9, "mean_absolute_difference_in_changes_between_members_as_percent_of_their_mean_size": 1.9}, "CCSD(T) against ωB97M-V": {"on_each_member's_sign": {"agree": 4, "disagree": 0}, "on_each_pair's_order": {"agree": 6, "disagree": 0}, "mean_difference": -8.33, "mean_absolute_difference_as_percent_of_the_mean_size": 1.7, "mean_absolute_difference_in_changes_between_members_as_percent_of_their_mean_size": 8.5}}}, {"quantity": "the length of the bond that breaks, in Å", "methods_and_checks": ["Relaxed in PBE0-D3(BJ), in the DFT code. On 33 measured gas-phase bond lengths, PBE0-D3(BJ) is off by a mean of 0.009 Å (0.5%), and passes the marks that were set beforehand."], "members": [{"member": "PH2F (Z = H)", "PBE0-D3(BJ)": 1.608}, {"member": "PMe2F (Z = Me)", "PBE0-D3(BJ)": 1.62}, {"member": "PF3 (Z = F)", "PBE0-D3(BJ)": 1.573}, {"member": "PFCl2 (Z = Cl)", "PBE0-D3(BJ)": 1.582}]}]}